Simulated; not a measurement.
{"formula": "Cs3ThU2Te6", "space_group": "C2/m", "property": "band gap", "method": {"name": "HSE06, without phonons or spin–orbit coupling", "program": "dft", "known_error": "In our tests HSE06 left no gap in two magnets that are measured to have one of about 1 eV or more."}, "notes": ["The calculation keeps the crystal's symmetry, so it could miss a gap that needs orbitals or charges to order, or atoms to pair.", "The remaining notes are on the crystal's structure and ground state.", "A partly filled 5f shell has several states in r²SCAN, and a calculation can end in one that is up to 0.1 eV per atom above the lowest, with another gap and another ranking of the magnetic orders. In our tests, r²SCAN's volumes for metals with moments on uranium ran from 4% too small to 7% too large.", "DFT can miss strong correlation in the 5f bands of uranium, so the real states at the Fermi level may be quite different.", "r²SCAN+rVV10 can give a metal moments that are too large, or that the real one lacks, and can choose the wrong order."], "caution": "The crystal's structure or ground state is in some doubt; see the notes after the results.", "values": {"band_gap_eV": 0.0}, "structure": {"cell": {"a": 7.903, "b": 13.68, "c": 9.343, "beta": 106.35}, "sites": [["Cs", "2a", 0, 0, 0], ["Cs", "4g", 0, 0.3325, 0], ["Th", "2d", 0, 0.5, 0.5], ["U", "4h", 0, 0.1665, 0.5], ["Te", "4i", 0.2356, 0, 0.6992], ["Te", "8j", 0.2317, 0.3345, 0.6988]], "relaxed_in": "r²SCAN+rVV10", "starting_structure": "a calculated one from the Alexandria database"}, "ground_state": {"method": "r²SCAN+rVV10", "program": "dft", "energy_above_hull_meV_per_atom": 0, "band_gap_eV": 0.0, "band_gap_with_spin_orbit_eV": 0.0, "magnetic_order": "ferromagnetic", "kind_of_order_is_decided_in_this_method": false}, "notes_on_the_results": {"notes": ["It isn't counted as a half-metal in HSE06: the minority spin has a gap of 2.30 eV, but the Fermi level lies at or beyond its upper edge.", "The remaining notes are on the crystal's structure and ground state.", "The ground state's moments on uranium are the spins alone, without the orbital moments that spin–orbit coupling brings. The real moments on uranium, and their order, may be quite different, and in many such metals they vanish.", "The magnetic order is undecided, since an order that lay near or below parallel spins in rougher runs has no final run on this structure."]}, "run_times": {"this_property": ["HSE06 single point with band energies, 2 runs (12 atoms, 3×3×3 k-mesh, bands at 10 k-points, spin-polarised): 19 to 31 min each on 32 vCPUs (Intel Xeon).", "PBEsol+U single point, 3 runs (12 atoms, 8 k-points, spin-polarised): 33 s to 8.1 min each on 4 vCPUs (Intel Xeon), summing to 11 min.", "PBEsol+U single point (12 atoms, 8 k-points, spin-polarised): 49 s on 16 vCPUs (Intel Xeon).", "PBEsol+U search for the lowest filling of the orbitals (12 atoms, 8 k-points, spin-polarised, light settings): 7.1 min on 4 vCPUs (Intel Xeon).", "Together these used 28 vCPU-hours."]}}